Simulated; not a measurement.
{"formula": "LaVO3", "space_group": "P2_1/c", "property": "relaxed structure and formation energy", "method": {"name": "r²SCAN+U (U = 1 eV on V)", "program": "dft", "known_error": "On oxides and halides with a U in our tests, it missed measured formation enthalpies by 0.03 eV per atom and volumes by 1% on average."}, "notes": ["A learned potential took the relaxation's first steps, and DFT finished it. No distortion of lower symmetry was looked for, except any that an order of spins or orbitals brings, so the crystal may be unstable against one.", "The hull is built from a list of measured and predicted phases of these elements, in the same method. Most of those were relaxed by a learned potential and then loosely by DFT, which in a few left the potential's cell as it was.", "The energies of the metals with a U, and of O₂, F₂ and Cl₂, each have a shift that is fitted to measured formation enthalpies.", "A label such as V1 counts that element's sites, in the structure's order.", "The formation energy is relative to double hcp La, V's fitted energy and O₂'s fitted energy.", "In our tests on oxides, the gap in r²SCAN with a U missed measured ones by 0.5 eV on average, and was about as often too wide as too narrow.", "r²SCAN+U can choose the wrong magnetic order, or give one to a crystal that really has none.", "With a U, an order of the d orbitals can distort a crystal far more than it really does."], "caution": "Some of these results are doubtful; see the notes after them.", "structure": {"cell": {"a": 7.739, "b": 5.579, "c": 5.63, "beta": 90.21}, "sites": [["La", "4e", 0.2501, 0.0086, 0.4647], ["V", "2a", 0, 0, 0], ["V", "2b", 0.5, 0, 0], ["O", "4e", 0.0395, 0.2179, 0.7082], ["O", "4e", 0.25, 0.5729, 0.5134], ["O", "4e", 0.4599, 0.2096, 0.7196]], "relaxed_in": "r²SCAN+U (U = 1 eV on V)", "before_relaxation": {"source": "a measured one from the Crystallography Open Database", "space_group": "Pnma", "cell": {"a": 5.558, "b": 7.834, "c": 5.549}, "sites": [["La", "4c", 0.0318, 0.25, 0.4954], ["V", "4a", 0, 0, 0], ["O", "4c", 0.4876, 0.25, 0.5724], ["O", "8d", 0.2152, 0.5392, 0.7168]]}}, "values": {"formation_energy_eV_per_atom": -3.269, "energy_above_hull_meV_per_atom": 0, "band_gap_eV": 1.36, "gap_is_direct": true, "least_direct_gap_eV": 1.36, "density_g_per_cm3": 6.5, "volume_Å3_per_atom": 12.16, "magnetic_order": "antiferromagnetic", "kind_of_order_is_decided_in_this_method": true, "net_moment_μB_per_formula_unit": 0.0, "dimensions_of_bonding": 3, "is_polar": false, "nearest_neighbours_Å": {"V–O": 1.98, "La–O": 2.43}, "neighbours": {"La": "10 O (8 at 2.43 to 2.76 and 2 at 3.12 to 3.16 Å) [2 more O at 3.31 to 3.33 Å]", "V1": "6 O (2 at 1.98, 2 at 1.99 and 2 at 2.07 Å) [VO₆ octahedron]", "V2": "6 O (2 at 1.98, 2 at 1.99 and 2 at 2.06 Å) [VO₆ octahedron]", "O1": "2 V at 1.99 and 2.07 Å (156° apart) and 3 La (1 at 2.43, 1 at 2.66 and 1 at 2.75 Å)", "O2": "2 V at 1.98 Å (156° apart) and 4 La (2 at 2.45 to 2.58 and 2 at 3.12 to 3.16 Å)", "O3": "2 V at 1.99 and 2.06 Å (156° apart) and 3 La (1 at 2.44, 1 at 2.65 and 1 at 2.76 Å)"}, "shortest_distances_of_other_pairs_Å": {"La–V": 3.25, "V–V": 3.87, "La–La": 3.89}, "lowest_mixture_of_other_formulas": [{"formula": "La11V12O36", "space_group": "P1", "share_of_atoms": 0.908, "formation_energy_eV_per_atom": -3.21, "structure_is_from": "the Materials Project"}, {"formula": "La2O3", "space_group": "P-3m1", "share_of_atoms": 0.077, "formation_energy_eV_per_atom": -3.771, "structure_is_from": "the Materials Project"}, {"formula": "V", "share_of_atoms": 0.015}], "energy_above_that_mixture_meV_per_atom": -64}, "measured": ["Measured at an unlisted temperature: a = 7.752 Å, b = 5.562 Å, c = 5.592 Å and β = 90.13° (Bordet et al., Journal of Solid State Chemistry, 1993; COD 1008647). The relaxed volume is 0.8% larger. In the measured cell, the relaxed fractional coordinates put every atom within 0.04 Å of its measured place.", "The calculation began from the structure of COD 1008645 (Bordet et al., Journal of Solid State Chemistry, 1993, doi:10.1006/jssc.1993.1285).", "The measured optical gap is 1.1 eV, at an unstated temperature, taken here to be of the form with space group Pnma (quoted by Stübinger et al., arXiv:2105.12472, 2021).", "The measured Néel temperature is 143 K (quoted by Miyasaka et al., arXiv:cond-mat/0207664, 2002).", "The measured magnetic order is antiferromagnetic, in a C-type pattern, by neutron diffraction, on a single crystal (Tung et al., arXiv:0807.4195, 2008).", "The measured ordered moment of its V atoms is about 1.3 μB, by neutron scattering (quoted by Miyasaka et al., arXiv:cond-mat/0207664, 2002).", "A real order can be non-collinear, or repeat over a longer distance than any of the few arrangements that are calculated.", "An ordered moment that is measured by neutrons includes the orbital part, and in an antiferromagnet is lowered by zero-point fluctuations of the spins, while a calculated one is the spin within a sphere.", "Measured on LaVO3 (Pnma): band gap 1.1 eV (optical spectroscopy).", "Measured on LaVO3 (Pnma): optical gap 1.0 eV (indirect absorption edge, approximate).", "Measured: volume 12.08 Å³/atom (diffraction).", "Measured: volume 12.05 Å³/atom (diffraction)."], "notes_on_the_results": {"notes": ["The crystal's structure is within 0.1 Å of space group Pnma.", "The crystal's relaxation began in space group Pnma with 20 atoms in the primitive cell, and didn't keep that symmetry.", "Another structure of this formula, one built by analogy with a form of LaCrO₃, in space group Imma, lies 6 meV per atom above the crystal.", "The lowest calculated mixture of competing phases rests on the fitted energy of V, with which that metal's compounds are usually off by 0.1 eV for each of its atoms, and seldom by over 0.3. Alloys and other metal-rich compounds of V are left out in r²SCAN+U, and one of them might lower the mixture.", "Occupations of the d shells' natural orbitals, out of 1 for each spin, with U = 1 eV on V: V1, majority 0.97, 0.95, 0.28, 0.22, 0.18 and minority 0.23, 0.20, 0.12, 0.09, 0.08; V2, majority 0.97, 0.95, 0.28, 0.22, 0.17 and minority 0.23, 0.20, 0.12, 0.09, 0.08.", "The electrons with a U may settle in several states, and this is the lowest that a search found in this cell. The orbitals with a U have less symmetry than the starting structure, and the atoms were free to follow.", "The band gap is direct, at the zone-boundary point k = (0, 0.5, 0.5). Here k is in the reciprocal axes of the conventional cell."]}, "run_times": {"relaxation_and_ground_state": ["r²SCAN+U single point, 15 runs (20 atoms): from 7 s (36 k-points, light settings) to 7.1 min (24 k-points, spin-polarised, light settings) on 4 vCPUs, summing to 27 min.", "r²SCAN+U single point, 29 runs (spin-polarised): from 16 s (20 atoms, 32 k-points, light settings) to 4.7 min (40 atoms, 16 k-points, light settings) on 16 vCPUs, summing to 47 min.", "r²SCAN+U search for the lowest filling of the orbitals, 4 runs (20 atoms, spin-polarised, light settings): from 2.3 min (12 k-points) to 11 min (18 k-points) on 4 vCPUs, summing to 22 min.", "r²SCAN+U search for the lowest filling of the orbitals (20 atoms, 12 k-points, spin-polarised, light settings): 14 s on 16 vCPUs (Intel Xeon).", "r²SCAN+U relaxation, 10 runs (20 atoms, spin-polarised): from 44 s (36 k-points, 3 steps) to 35 min (36 k-points, 22 steps) on 16 vCPUs, summing to 96 min.", "r²SCAN+U relaxation, 2 runs (20 atoms, 150 k-points, spin-polarised, 2 steps): 2.2 to 10 min each on 32 vCPUs.", "r²SCAN+U relaxation, 13 runs (20 atoms, spin-polarised): from 9.8 min (150 k-points, 4 steps) to 64 min (72 k-points, 16 steps) on 4 vCPUs (Intel Xeon), summing to 5.7 h.", "r²SCAN+U relaxation, with its SCF unconverged, 3 runs (20 atoms, spin-polarised): from 84 s (36 k-points) to 5.0 min (150 k-points) on 16 vCPUs, summing to 8.9 min.", "r²SCAN+U relaxation, with its SCF unconverged (20 atoms, 72 k-points, spin-polarised): 8.4 min on 4 vCPUs (Intel Xeon).", "r²SCAN+U single point with band energies, 2 runs (20 atoms, 150 k-points, spin-polarised): 78 s (bands at 52 k-points) and 2.6 min (bands at 147 k-points) on 16 vCPUs (Intel Xeon).", "Together these used 75 vCPU-hours."]}}